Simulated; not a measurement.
{"formula": "NbPd6Cu", "space_group": "P4/mmm", "property": "relaxed structure and formation energy", "method": {"name": "r²SCAN", "program": "dft", "known_error": "On alloys and other crystals with few anions or none in our tests, it missed measured formation enthalpies by 0.05 eV per atom and volumes by 1.5% on average. Its competing phases and elements may have used any of our builds. Put on one zero, their energies agreed within 0.13 meV per atom in nine of ten, but about one magnetic run in fifty ended in another state."}, "notes": ["A learned potential took the relaxation's first steps, and DFT finished it. No distortion of lower symmetry was looked for, except any that an order of spins or orbitals brings, so the crystal may be unstable against one.", "The hull is built from a list of measured and predicted phases of these elements, in the same method. Most of those were relaxed by a learned potential and then loosely by DFT, which in a few left the potential's cell as it was.", "In our tests the cohesive energies of 22 transition metals missed by 0.4 eV per atom on average, and a compound carries its elements' errors in proportion.", "The states at the Fermi level are averaged over about 0.1 eV.", "A label such as Pd1 counts that element's sites, in the structure's order.", "The formation energy is relative to bcc Nb, fcc Pd (ferromagnetic in r²SCAN, unlike the real metal; the moments lower that metal by about 10 meV per Pd atom) and fcc Cu."], "structure": {"cell": {"a": 5.539, "c": 3.845}, "sites": [["Nb", "1a", 0, 0, 0], ["Pd", "2f", 0, 0.5, 0], ["Pd", "4k", 0.2492, 0.2492, 0.5], ["Cu", "1c", 0.5, 0.5, 0]], "relaxed_in": "r²SCAN", "before_relaxation": {"source": "a guess, made by putting other elements into another crystal's structure, and relaxing or resizing it with learned potentials", "space_group": "P4/mmm", "cell": {"a": 5.528, "c": 3.87}, "sites": [["Nb", "1a", 0, 0, 0], ["Pd", "2f", 0, 0.5, 0], ["Pd", "4k", 0.2503, 0.2503, 0.5], ["Cu", "1c", 0.5, 0.5, 0]]}}, "values": {"formation_energy_eV_per_atom": -0.305, "energy_above_hull_meV_per_atom": 0, "cohesive_energy_eV_per_atom": 4.67, "band_gap_eV": 0.0, "states_at_fermi_level_per_eV_per_atom": 0.68, "unenhanced_sommerfeld_coefficient_mJ_per_K2_per_mol_of_atoms": 1.6, "density_g_per_cm3": 11.19, "volume_Å3_per_atom": 14.75, "magnetic_order": "none", "dimensions_of_bonding": 3, "is_polar": false, "nearest_neighbours_Å": {"Nb–Pd": 2.74, "Pd–Pd": 2.74, "Pd–Cu": 2.75}, "neighbours": {"Nb": "12 Pd (8 at 2.74 and 4 at 2.77 Å) [cuboctahedron]", "Pd1": "8 Pd at 2.74 Å, 2 Nb at 2.77 Å and 2 Cu at 2.77 Å [cuboctahedron]", "Pd2": "2 Nb at 2.74 Å, 8 Pd (4 at 2.74, 2 at 2.76 and 2 at 2.78 Å) and 2 Cu at 2.75 Å [cuboctahedron]", "Cu": "12 Pd (8 at 2.75 and 4 at 2.77 Å) [cuboctahedron]"}, "shortest_distances_of_other_pairs_Å": {"Nb–Nb": 3.85, "Cu–Cu": 3.85, "Nb–Cu": 3.92}, "lowest_mixture_of_other_formulas": [{"formula": "NbPd5Cu2", "space_group": "I4/mmm", "share_of_atoms": 0.5, "formation_energy_eV_per_atom": -0.289, "structure_is_by_analogy": true}, {"formula": "NbPd8", "space_group": "I4/mmm", "share_of_atoms": 0.375, "formation_energy_eV_per_atom": -0.299, "structure_is_from": "OQMD"}, {"formula": "NbPd5", "space_group": "Cmmm", "share_of_atoms": 0.125, "formation_energy_eV_per_atom": -0.357, "structure_is_from": "Alexandria"}], "energy_above_that_mixture_meV_per_atom": -3}, "notes_on_the_results": {"notes": ["Another structure of this formula, one from Alexandria in space group P4/mmm too, lies 4 meV per atom above the crystal, which counts as a tie, and has nearly the same volume.", "The relaxed crystal is itself among the listed phases, one built by analogy with a form of TiPd₆Cu.", "No lower state came from starting with parallel or opposed spins."]}, "run_times": {"relaxation_and_ground_state": ["The learned potential PET-MAD, first guess at the structure, which DFT may not use (8 atoms): 12 s on 4 vCPUs (AMD EPYC).", "r²SCAN single point, 11 runs: from 11 s (8 atoms, 300 k-points, light settings) to 42 s (16 atoms, 192 k-points, spin-polarised, light settings) on 4 vCPUs (Intel Xeon), summing to 4.0 min.", "r²SCAN single point (16 atoms, 160 k-points, spin-polarised, light settings): 17 s on 16 vCPUs (Intel Xeon).", "r²SCAN relaxation (8 atoms, 300 k-points, 7 steps): 25 s on 4 vCPUs (Intel Xeon).", "r²SCAN single point with band energies (8 atoms, 350 k-points, bands at 194 k-points): 24 s on 4 vCPUs (Intel Xeon).", "Together these used 25 vCPU-minutes."]}}